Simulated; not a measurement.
{"series": "The ions of N2Hₙ, in the gas", "what_changes": "the number of hydrogens, n", "about": "These values are gathered from the members' own records, and the series may have further members that aren't given here. A pair of members is compared in the methods that have both. The methods disagree on it if two put it in opposite orders, each by more than any stated margin, and it's otherwise too close to tell if one is within that margin. Signs are counted likewise. A percentage is null where the mean size is within the margin. Agreement between methods doesn't show that they're right.", "quantities": [{"quantity": "the vertical ionisation energy, in eV", "methods_and_checks": ["Single points in PySCF, in a triple-zeta basis with diffuse functions (quadruple zeta for CCSD(T)), on ωB97X-D3(BJ) structures, with a shared spin–orbit shift and, unless the value is vertical, zero-point energy. A member may never have been made. The check that follows covers only the members that are marked as within it. On 58 measured vertical ionisation energies of main-group molecules (all closed-shell, and mostly halides, hydrides and organics), ωB97M-V is off by a mean of 0.14 eV (1.3%), which passes the limit of 3% that was set beforehand, as do its trends."], "members": [{"member": "N2 (nitrogen)", "note": "It's within the check. ωB97M-V's vertical ionisation energy is 0.39 eV (3%) above the measured value that our check had for this molecule. CCSD(T) is within 0.01 eV of it. ωB97M-V is 0.38 eV from CCSD(T) for this value, so the main value is unsure.", "ωB97M-V": 15.97, "PBE0-D3(BJ)": 15.75, "r²SCAN-D4": 15.58, "B2GP-PLYP-D3(BJ)": 15.61, "CCSD(T)": 15.59}, {"member": "N2H (diazenyl radical)", "ωB97M-V": 9.37, "PBE0-D3(BJ)": 9.6, "r²SCAN-D4": 9.58, "B2GP-PLYP-D3(BJ)": 9.27, "CCSD(T)": 9.13}, {"member": "N2H2 (diazene)", "note": "It's within the check.", "ωB97M-V": 10.24, "PBE0-D3(BJ)": 10.13, "r²SCAN-D4": 9.99, "B2GP-PLYP-D3(BJ)": 10.05, "CCSD(T)": 10.15}, {"member": "N2H4 (hydrazine)", "note": "It's within the check.", "ωB97M-V": 10.07, "PBE0-D3(BJ)": 9.96, "r²SCAN-D4": 9.84, "B2GP-PLYP-D3(BJ)": 10.08, "CCSD(T)": 10.18}], "agreement": {"margin": 0.05, "all methods": {"on_each_member's_sign": {"agree": 4, "disagree": 0}, "on_each_pair's_order": {"agree": 5, "disagree": 0, "too_close_to_tell": 1}}, "PBE0-D3(BJ) against ωB97M-V": {"on_each_member's_sign": {"agree": 4, "disagree": 0}, "on_each_pair's_order": {"agree": 6, "disagree": 0}, "mean_difference": -0.0525, "mean_absolute_difference_as_percent_of_the_mean_size": 1.5, "mean_absolute_difference_in_changes_between_members_as_percent_of_their_mean_size": 6.8}, "r²SCAN-D4 against ωB97M-V": {"on_each_member's_sign": {"agree": 4, "disagree": 0}, "on_each_pair's_order": {"agree": 6, "disagree": 0}, "mean_difference": -0.165, "mean_absolute_difference_as_percent_of_the_mean_size": 2.4, "mean_absolute_difference_in_changes_between_members_as_percent_of_their_mean_size": 9.1}, "B2GP-PLYP-D3(BJ) against ωB97M-V": {"on_each_member's_sign": {"agree": 4, "disagree": 0}, "on_each_pair's_order": {"agree": 5, "disagree": 0, "too_close_to_tell": 1}, "mean_difference": -0.16, "mean_absolute_difference_as_percent_of_the_mean_size": 1.4, "mean_absolute_difference_in_changes_between_members_as_percent_of_their_mean_size": 6.0}, "CCSD(T) against ωB97M-V": {"on_each_member's_sign": {"agree": 4, "disagree": 0}, "on_each_pair's_order": {"agree": 5, "disagree": 0, "too_close_to_tell": 1}, "mean_difference": -0.15, "mean_absolute_difference_as_percent_of_the_mean_size": 1.8, "mean_absolute_difference_in_changes_between_members_as_percent_of_their_mean_size": 8.1}}}, {"quantity": "the adiabatic ionisation energy, in eV", "methods_and_checks": ["Single points in PySCF, in a triple-zeta basis with diffuse functions (quadruple zeta for CCSD(T)), on ωB97X-D3(BJ) structures, with a shared spin–orbit shift and, unless the value is vertical, zero-point energy. A member may never have been made. Each ion has the lowest form that any start reached. Other isomers weren't searched for, and may lie lower. The check that follows covers only the members that are marked as within it. On 34 measured adiabatic ionisation energies of main-group molecules (mostly small hydrides, halides and alkyls, and none of Ga, In, Sn or Zn), ωB97M-V is off by a mean of 0.16 eV (1.6%), which passes the limit of 3% that was set beforehand, as do its trends."], "members": [{"member": "N2 (nitrogen)", "note": "It's within the check. ωB97M-V's adiabatic ionisation energy is 0.37 eV (2%) above the measured value that our check had for this molecule. CCSD(T) is within 0.04 eV of it. ωB97M-V is 0.41 eV from CCSD(T) for this value, so the main value is unsure.", "ωB97M-V": 15.95, "PBE0-D3(BJ)": 15.73, "r²SCAN-D4": 15.56, "B2GP-PLYP-D3(BJ)": 15.57, "CCSD(T)": 15.54}, {"member": "N2H (diazenyl radical)", "note": "It's within the check.", "ωB97M-V": 8.27, "PBE0-D3(BJ)": 8.48, "r²SCAN-D4": 8.53, "B2GP-PLYP-D3(BJ)": 8.22, "CCSD(T)": 8.18}, {"member": "N2H2 (diazene)", "note": "It's within the check.", "ωB97M-V": 9.53, "PBE0-D3(BJ)": 9.4, "r²SCAN-D4": 9.32, "B2GP-PLYP-D3(BJ)": 9.41, "CCSD(T)": 9.57}, {"member": "N2H4 (hydrazine)", "note": "It's within the check.", "ωB97M-V": 7.85, "PBE0-D3(BJ)": 7.72, "r²SCAN-D4": 7.67, "B2GP-PLYP-D3(BJ)": 7.83, "CCSD(T)": 7.99}], "agreement": {"margin": 0.05, "all methods": {"on_each_member's_sign": {"agree": 4, "disagree": 0}, "on_each_pair's_order": {"agree": 6, "disagree": 0}}, "PBE0-D3(BJ) against ωB97M-V": {"on_each_member's_sign": {"agree": 4, "disagree": 0}, "on_each_pair's_order": {"agree": 6, "disagree": 0}, "mean_difference": -0.0675, "mean_absolute_difference_as_percent_of_the_mean_size": 1.7, "mean_absolute_difference_in_changes_between_members_as_percent_of_their_mean_size": 5.0}, "r²SCAN-D4 against ωB97M-V": {"on_each_member's_sign": {"agree": 4, "disagree": 0}, "on_each_pair's_order": {"agree": 6, "disagree": 0}, "mean_difference": -0.13, "mean_absolute_difference_as_percent_of_the_mean_size": 2.5, "mean_absolute_difference_in_changes_between_members_as_percent_of_their_mean_size": 7.7}, "B2GP-PLYP-D3(BJ) against ωB97M-V": {"on_each_member's_sign": {"agree": 4, "disagree": 0}, "on_each_pair's_order": {"agree": 6, "disagree": 0}, "mean_difference": -0.142, "mean_absolute_difference_as_percent_of_the_mean_size": 1.4, "mean_absolute_difference_in_changes_between_members_as_percent_of_their_mean_size": 4.5}, "CCSD(T) against ωB97M-V": {"on_each_member's_sign": {"agree": 4, "disagree": 0}, "on_each_pair's_order": {"agree": 6, "disagree": 0}, "mean_difference": -0.08, "mean_absolute_difference_as_percent_of_the_mean_size": 1.6, "mean_absolute_difference_in_changes_between_members_as_percent_of_their_mean_size": 7.0}}}, {"quantity": "the peak of the total cross section for ionisation by electrons, in Å²", "methods_and_checks": ["The binary-encounter-Bethe (BEB) model, on PySCF's Hartree–Fock orbitals with its threshold moved to DFT's ionisation energy, or on G₀W₀'s levels from ωB97X-D3(BJ). Both have core potentials beyond Ne. On 13 measured peak cross sections of main-group molecules (etchants, CO2 and halides of Si, Ga, Ge and Sn), BEB on Hartree–Fock's levels is off by a mean of 1.54 Å² (20.6%), and it misses the limits that were set beforehand (20% in values, 50% in their differences, and 85% of those with the right sign). On those 13, BEB on G₀W₀'s levels is off by 22.7%, and misses the limits too. On 7 more (alcohols, oxides of nitrogen and C2H2), which are too few to judge, the two are off by 12.5% and 20.6%, or 16.1% and 19.5% with a rough value for SiMe4."], "members": [{"member": "N2 (nitrogen)", "BEB on Hartree–Fock's levels": 2.63, "BEB on G₀W₀'s levels": 2.72}, {"member": "N2H (diazenyl radical)", "BEB on Hartree–Fock's levels": 3.43, "BEB on G₀W₀'s levels": 3.7}, {"member": "N2H2 (diazene)", "BEB on Hartree–Fock's levels": 4.09, "BEB on G₀W₀'s levels": 4.32}, {"member": "N2H4 (hydrazine)", "BEB on Hartree–Fock's levels": 5.32, "BEB on G₀W₀'s levels": 5.7}], "agreement": {"BEB on G₀W₀'s levels against BEB on Hartree–Fock's levels": {"on_each_member's_sign": {"agree": 4, "disagree": 0}, "on_each_pair's_order": {"agree": 6, "disagree": 0}, "mean_difference": 0.243, "mean_absolute_difference_as_percent_of_the_mean_size": 6.3, "mean_absolute_difference_in_changes_between_members_as_percent_of_their_mean_size": 10.4}}}, {"quantity": "the mean static electronic polarisability, in Å³", "methods_and_checks": ["ωB97M-V without its VV10 term, in PySCF, with all electrons in x2c-TZVPPall and diffuse functions. The polarisability is the electronic part alone, from the dipole in small static fields. The check that follows covers only the members that are marked as within it. On 16 measured polarisabilities (of hydrides, halides, three metallocenes and OsO4), ωB97M-V is off by a mean of 0.31 Å³ (3.6%), which passes the limit of 6% that was set beforehand, as do its trends."], "members": [{"member": "N2 (nitrogen)", "note": "It's within the check.", "ωB97M-V": 1.78}, {"member": "N2H (diazenyl radical)", "ωB97M-V": 2.5}, {"member": "N2H2 (diazene)", "note": "It's within the check.", "ωB97M-V": 2.79}, {"member": "N2H4 (hydrazine)", "note": "It's within the check.", "ωB97M-V": 3.37}]}]}